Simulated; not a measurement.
{"formula": "CaLaCuSe2S", "space_group": "Cmcm", "property": "band gap", "method": {"name": "HSE06, without phonons or spin–orbit coupling, but for the values that name the coupling", "program": "dft", "known_error": "In our tests on 80 compounds of Cu or Ag, HSE06 missed the measured gap by 0.35 eV on average, and was usually too narrow."}, "notes": ["HSE06's band edges were sought on its k-mesh, at points where the ground state's bands lie at or near their edges, and where its own levels pointed to a narrower gap. So a place that symmetry doesn't fix is usually taken from those bands, and is only rough.", "Coordinates of k are in the reciprocal axes of the conventional cell."], "structure": {"cell": {"a": 4.055, "b": 12.943, "c": 10.976}, "sites": [["Ca", "4c", 0, 0.2576, 0.25], ["La", "4a", 0, 0, 0], ["Cu", "4c", 0, 0.5228, 0.25], ["Se", "8f", 0, 0.3496, 0.5848], ["S", "4c", 0, 0.9208, 0.25]], "relaxed_in": "r²SCAN", "starting_structure": "a calculated one from the Open Quantum Materials Database"}, "values": {"band_gap_eV": 1.87, "gap_type": "indirect", "valence_top_at": "Γ", "conduction_bottom_at": "zone-boundary point k = (0, 1, 0)", "least_direct_gap_eV": 2.2, "least_direct_gap_at": "near k = (0, 0.67, 0)", "band_gap_with_spin_orbit_eV": 1.84}, "ground_state": {"method": "r²SCAN", "program": "dft", "energy_above_hull_meV_per_atom": 74, "band_gap_eV": 1.42, "magnetic_order": "none"}, "notes_on_the_results": {"notes": ["The gap with spin–orbit coupling is HSE06's, less the 0.03 eV that the coupling takes from the gap in r²SCAN on this structure."]}, "run_times": {"this_property": ["HSE06 single point with band energies (12 atoms, 81 k-points, bands at 4 k-points): 46 s on 16 vCPUs (AMD EPYC).", "r²SCAN+SOC single point with band energies (12 atoms, 48 k-points, with a search for the band edges over many further k-points): 24 s on 16 vCPUs (AMD EPYC).", "Together these used 19 vCPU-minutes.", "Of these, the runs added for a study of the band edges with spin–orbit coupling (methods run: r²SCAN+SOC) used 6.4 vCPU-minutes.", "A calculation may also rest on runs that weren't added for it."]}}